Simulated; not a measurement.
{"formula": "Ca3ScPd4", "space_group": "P4/mmm", "property": "electric field gradients and quadrupole couplings", "method": {"name": "r²SCAN", "program": "our DFT code", "known_error": "In our tests on 74 crystals, 83 quadrupole couplings of various elements lay typically 10% from the measured ones, and within 25% four times in five, though small ones can be far off."}, "notes": ["The gradients are for atoms at rest. Vzz is the tensor's principal value of largest size. A coupling is the size of eQVzz/h, for the isotope's tabulated quadrupole moment Q (Stone, IAEA, INDC(NDS)-0833, 2021). A site's number counts its element's sites in the structure's order."], "caution": "Some of these results are doubtful; see the notes after them.", "values": {"sites": {"Ca1": {"Vzz_1e21_V_per_m2": -1.27, "asymmetry": 0.0, "isotope": "43Ca", "quadrupole_coupling_size_MHz": 1.25, "highest_NQR_line_MHz": 0.268}, "Ca2": {"Vzz_1e21_V_per_m2": -1.24, "asymmetry": 0.0, "isotope": "43Ca", "quadrupole_coupling_size_MHz": 1.23, "highest_NQR_line_MHz": 0.263}, "Sc": {"Vzz_1e21_V_per_m2": 1.17, "asymmetry": 0.0, "Vzz_axis": "along c", "isotope": "45Sc", "quadrupole_coupling_size_MHz": 6.24, "highest_NQR_line_MHz": 1.34}, "Pd1": {"Vzz_1e21_V_per_m2": 4.08, "asymmetry": 0.0, "isotope": "105Pd", "quadrupole_coupling_size_MHz": 65.1, "highest_NQR_line_MHz": 19.5}, "Pd2": {"Vzz_1e21_V_per_m2": -1.64, "asymmetry": 0.0, "isotope": "105Pd", "quadrupole_coupling_size_MHz": 26.2, "highest_NQR_line_MHz": 7.85}}}, "structure": {"cell": {"a": 3.405, "c": 14.192}, "sites": [["Ca", "1a", 0, 0, 0], ["Ca", "2g", 0, 0, 0.2547], ["Sc", "1b", 0, 0, 0.5], ["Pd", "2h", 0.5, 0.5, 0.1281], ["Pd", "2h", 0.5, 0.5, 0.3961]], "relaxed_in": "r²SCAN", "starting_structure": "a calculated one from the Alexandria database"}, "ground_state": {"method": "r²SCAN", "program": "our DFT code", "energy_above_hull_meV_per_atom": 10, "magnetic_order": "none"}, "notes_on_the_results": {"notes": ["At Sc, a coarser mesh of k-points changes the gradient by 8%.", "The gradient at Pd1 and Pd2 is what is left of large parts that cancel. In our repeats of gradients over 0.3 × 10²¹ V/m² that passed our other checks, our DFT code's and VASP's sizes differed by over a quarter at 3 of 36 sites of Pd and 12 of 55 of Pt.", "At Ca1, Ca2, Pd1 and Pd2, a coarser mesh of k-points may change the gradient by up to a quarter, or by 0.04 × 10²¹ V/m² where it is small."]}, "run_times": {"this_property": ["Our DFT code, r²SCAN single point with electric field gradients (8 atoms, 2,312 k-points): 13 s on 16 vCPUs (AMD EPYC).", "Our DFT code, r²SCAN single point with electric field gradients (8 atoms, 1,176 k-points): 32 s on 4 vCPUs (AMD EPYC).", "Together these used 5.6 vCPU-minutes."]}}